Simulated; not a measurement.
{"formula": "CuC8H16S4Br", "space_group": "I4", "property": "effective masses", "method": {"name": "r²SCAN+rVV10 without spin–orbit coupling or phonons, as the bare bands' conductivity masses, averaged over each edge's carriers at 300 K", "program": "The DFT code and BoltzTraP2 26.3.1"}, "notes": ["A carrier's mass is the harmonic mean over directions.", "The distance to the next band is the least at one k-point, among the states within 0.1 eV of the edge.", "A density-of-states mass gives the effective density of states at 300 K, and can lie under the conductivity mass where a band isn't parabolic.", "Values are capped at 50 mₑ. A heavier mass is only rough, and the interpolation's noise can make it far too light.", "Coordinates of k are in the reciprocal axes of the conventional cell.", "The remaining notes are on the crystal's structure and ground state.", "r²SCAN binds monovalent Cu in halides too weakly against divalent Cu and the metal, by 0.3 to 0.5 eV for each Cu atom in our tests against measurement. So it makes the real CuCl, CuBr and CuI unstable, and halides with less Cu too stable.", "r²SCAN+rVV10 puts Cu's and Ag's filled d levels too high, so such a compound's gap is typically 0.6 to 1.1 eV too narrow, and can close."], "caution": "Some of these results are doubtful; see the notes after them.", "structure": {"cell": {"a": 8.629, "c": 8.153}, "sites": [["Cu", "2a", 0, 0, 0.0127], ["C", "8c", 0.118, 0.3185, 0.2223], ["C", "8c", 0.1832, 0.7865, 0.285], ["H", "8c", 0.0864, 0.3935, 0.3248], ["H", "8c", 0.1165, 0.8493, 0.3779], ["H", "8c", 0.1112, 0.6855, 0.6369], ["H", "8c", 0.1793, 0.2708, 0.8377], ["S", "8c", 0.057, 0.7363, 0.1151], ["Br", "2a", 0, 0, 0.7102]], "relaxed_in": "r²SCAN+rVV10", "starting_structure": "a measured one from the Crystallography Open Database"}, "values": {"electron_mass_mₑ": 1.6, "electron_masses_by_direction_mₑ": {"in the ab plane": 1.8, "along c": 1.3}, "electron_density_of_states_mass_mₑ": 2.2, "effective_density_of_conduction_states_at_300_K_per_cm3": 8.2e+19, "conduction_bottom_at": "near k = (0, 0, 0.44)", "distance_to_the_next_conduction_band_eV": 0.47, "hole_mass_mₑ": 23, "hole_masses_by_direction_mₑ": {"in the ab plane": 16, "along c": "over 50"}, "hole_density_of_states_mass_mₑ": 18, "effective_density_of_valence_states_at_300_K_per_cm3": 2e+21, "valence_top_at": "zone-boundary point k = (0.5, 0.5, 0)", "distance_to_the_next_valence_band_eV": 0.68}, "ground_state": {"method": "r²SCAN+rVV10", "program": "dft", "energy_above_hull_meV_per_atom": 66, "magnetic_order": "none"}, "notes_on_the_results": {"notes": ["Holes, whose edge lies at the zone-boundary point k = (0.5, 0.5, 0): 16.1 mₑ in the ab plane and 300 along c, with a harmonic mean of 23.5. Their density-of-states mass, with all bands and valleys, is 18.4 mₑ. At the edge's own wavevector, the next band lies 0.86 eV lower. Among the states within 0.1 eV of the edge, that vertical distance falls to about 0.68 eV."], "on_the_method": {"known_error": "We have no test on crystals of molecules or on bands as narrow as its holes', whose masses depend strongly on the functional, and whose real carriers often hop as small polarons."}}, "run_times": {"this_property": ["r²SCAN+rVV10 single point with band energies, 5 runs (30 atoms, 3×3×3 k-mesh): from 9 s (bands at 32 k-points) to 33 s (bands at 320 k-points) on 16 vCPUs (AMD EPYC), summing to 98 s.", "r²SCAN+rVV10 single point with band energies (30 atoms, 3×3×3 k-mesh, bands at 1 k-point): 12 s on 4 vCPUs (AMD EPYC).", "BoltzTraP2, band interpolation and Boltzmann transport (30 atoms, 3 bands, 358 irreducible k-points): 4 s on 4 vCPUs (AMD EPYC).", "Together these used 27 vCPU-minutes."]}}